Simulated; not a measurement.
{"formula": "Gd2RuO6", "space_group": "C2/c", "property": "Mössbauer parameters", "of": {"nucleus": "155Gd"}, "method": {"name": "r²SCAN", "program": "dft", "known_error": "In our tests its isomer shifts missed 17 measured ones by 0.02 mm/s on average, of a range of 0.7."}, "notes": ["The parameters are for atoms at rest. Velocities are for the γ ray of 86.5 keV. The coupling is eQVzz, for the ground level's tabulated quadrupole moment Q of +1270 mb (Stone, IAEA, INDC(NDS)-0833, 2021). A site's number counts its element's sites in the structure's order.", "The isomer shift is against a source in SmPd₃, from the density at the nucleus by a straight line that is fitted to the measured shifts of 17 sites. Thirteen of those sites are in closely related silicides, and none is in an oxide. In our tests on three metals, Vzz was 0.4 to 1.6 times the measured one.", "Spin–orbit coupling is left out, which can move the gradients at and beside Gd. In our tests it moved some heavy elements' by next to nothing, and Bi's in Bi₂Se₃ by over half.", "The gradients are those of the magnetic state, whose order, uneven filling of the orbitals or slight distortion can give a site a gradient or an asymmetry that the structure's symmetry forbids.", "Where the asymmetry is near 1, the signs and Vzz's axis say little.", "A range runs over a site's atoms, which the magnetic state makes differ.", "The remaining notes are on the crystal's structure and ground state.", "r²SCAN can choose the wrong magnetic order, or give one to a crystal that really has none."], "caution": "The crystal's structure or ground state is in some doubt; see the notes after the results.", "values": {"sites": {"Gd1": {"isomer_shift_mm_per_s": 0.52, "quadrupole_coupling_mm_per_s": -3.93, "Vzz_1e21_V_per_m2": -8.93, "asymmetry": 0.34, "Vzz_axis": "at 74° to its shortest bond (to O)"}, "Gd2": {"isomer_shift_mm_per_s": 0.56, "quadrupole_coupling_mm_per_s": 8.24, "Vzz_1e21_V_per_m2": 18.7, "asymmetry": 0.05, "Vzz_axis": "at 85° to its shortest bond (to O)"}, "Gd3": {"isomer_shift_mm_per_s": 0.54, "quadrupole_coupling_mm_per_s": 5.65, "Vzz_1e21_V_per_m2": 12.8, "asymmetry": {"from": 0.83, "to": 0.85}, "Vzz_axis": "at 74° to its shortest bond (to O)"}}, "mean_isomer_shift_mm_per_s": 0.54}, "structure": {"cell": {"a": 16.333, "b": 11.218, "c": 5.443, "beta": 108.43}, "sites": [["Gd", "4e", 0, 0.1074, 0.25], ["Gd", "4e", 0, 0.6333, 0.25], ["Gd", "8f", 0.176, 0.1099, 0.8749], ["Ru", "8f", 0.1506, 0.3523, 0.45], ["O", "8f", 0.0738, 0.2362, 0.5872], ["O", "8f", 0.0782, 0.4646, 0.4865], ["O", "8f", 0.0929, 0.0184, 0.0716], ["O", "8f", 0.1066, 0.2797, 0.1425], ["O", "8f", 0.2298, 0.2964, 0.7378], ["O", "8f", 0.2313, 0.4476, 0.3702]], "relaxed_in": "r²SCAN", "starting_structure": "a guess, made by putting other elements into another crystal's structure, and relaxing or resizing it with learned potentials"}, "ground_state": {"method": "r²SCAN", "program": "dft", "energy_above_hull_meV_per_atom": 12, "magnetic_order": "antiferromagnetic", "kind_of_order_is_decided_in_this_method": false}, "notes_on_the_results": {"notes": ["No hyperfine field is given, since in our tests at Eu and Gd its contact part was 3 to 8 times the whole measured field.", "The remaining notes are on the crystal's structure and ground state.", "The magnetic order is undecided, since the lowest states are too close to rank with confidence.", "Without a U, the gap in r²SCAN of a compound with moments on an open d shell can be several times too narrow.", "The ground state leaves out spin–orbit coupling, which is strong on Ru, and can change or remove the moments, and with them the order and any gap."]}, "run_times": {"this_property": ["r²SCAN single point with electric field gradients (72 atoms, 48 k-points, spin-polarised): 4.1 min on 16 vCPUs (AMD EPYC)."]}}